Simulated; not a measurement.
{"formula": "Cs4PbBr6", "space_group": "R-3c", "property": "an insulator's quasiparticle gap, with spin–orbit coupling", "method": {"name": "G₀W₀ with spin–orbit coupling, starting from the crystal as relaxed in r²SCAN+rVV10", "program": "dft", "run_in": "G₀W₀ with spin–orbit coupling", "as_run": ["G₀W₀ from r²SCAN, by the DFT code, on the structure that r²SCAN+rVV10 relaxed in the DFT code, with the screening's full dependence on frequency and without phonons. Each band edge is then moved as spin–orbit coupling moves it in r²SCAN."], "by_quantity": ["band gap, least direct gap: G₀W₀ from r²SCAN, plus r²SCAN's shift by spin–orbit coupling"], "in_general": "One step of many-body perturbation theory corrects the band edges, usually r²SCAN's. With elements beyond Ni, each then moves as spin–orbit coupling moves it in r²SCAN. Excitons and phonons are left out. On 23 heavy-atom crystals it missed measured gaps by 0.2 eV on average and 0.9 at worst, mostly too wide. Beyond those, CsF's was 0.8 too narrow. Copper's filled d levels make gaps about 1 eV too narrow, probably partly because our basis is incomplete. The DFT code calculates the quasiparticle levels, and r²SCAN's with and without the coupling. Our own scripts extrapolate the first in plane waves and k-points, interpolate them onto the crystal's denser bands, and add the coupling's effect.", "caveats": ["No parameter was fitted to measurement, but r²SCAN is G₀W₀'s usual start here because it came nearest to measured gaps in tests, which may have included this crystal."]}, "notes": ["G₀W₀ from r²SCAN, by the DFT code, on the structure that r²SCAN+rVV10 relaxed in the DFT code, with the screening's full dependence on frequency and without phonons. Each band edge is then moved as spin–orbit coupling moves it in r²SCAN."], "values": {"band_gap_by_G₀W₀_plus_r²SCAN's_shift_by_spin–orbit_coupling_in_eV": 5.4, "least_direct_gap_by_G₀W₀_plus_r²SCAN's_shift_by_spin–orbit_coupling_in_eV": 5.4, "excess_of_the_least_direct_gap_over_the_band_gap_by_G₀W₀_plus_r²SCAN's_shift_by_spin–orbit_coupling_in_eV": 0}, "structure": {"cell": {"a": 13.597, "c": 17.244}, "sites": [["Cs", "6a", 0, 0, 0.25], ["Cs", "18e", 0.3769, 0, 0.25], ["Pb", "6b", 0, 0, 0], ["Br", "36f", 0.0297, 0.1948, 0.398]], "relaxed_in": "r²SCAN+rVV10", "starting_structure": "a measured one from the Crystallography Open Database"}, "notes_on_the_results": {"notes": ["Band gap in G₀W₀, with spin–orbit coupling: 5.40 eV, direct, at a point near k = (0, 0, 1.25). Other k-points, in another valley or along a flat band, lie so near an edge in energy that whether the gap is direct is too close to tell. Taken at face value, the valence band is 0.02 eV lower at Γ than at a point near k = (0, 0, 1.25), and the conduction band is 0.02 eV higher at the zone-boundary point k = (0, 0.5, 1) than at a point near k = (0, 0, 1.25). Here k is in the reciprocal axes of the conventional cell. Without the coupling the band gap is 6.19 eV. The steps and the error that follow are of that gap.", "In r²SCAN without rVV10, G₀W₀'s two edge states lie 4.25 eV apart. With bare exact exchange in place of r²SCAN's exchange and correlation they would lie 10.3 eV apart, so screening takes back 4.1 eV. The quasiparticles' weights Z are 0.81 at the top and 0.84 at the bottom.", "Convergence: 8 k-points, with the screening and the empty bands cut off at 100 eV, give an unconverged 5.87 eV. Extrapolating the mesh, from 2 and 8 points, changes that by +0.01 eV. Extrapolating the basis, by runs with harder PAW files and cutoffs of up to 260 eV on a coarser mesh, and by a remainder that is fitted to higher cutoffs in small cells, changes it by +0.31 eV. The numerical error is about ±0.07 eV, mostly from the basis."], "on_the_method": {"caveats": ["The numerical error is about ±0.07 eV, mostly from the basis."], "uncertainty_of_the_calculation": {"band gap": "0.07 eV"}}}, "run_times": {"this_calculation": ["G₀W₀@r²SCAN quasiparticle energies with their ground state, 2 runs (22 atoms): 24 s (2 k-points, 2,182 bands, 100 eV screening cutoff) and 45 s (1 k-point, 2,408 bands, 105 eV screening cutoff) on 16 vCPUs (AMD EPYC).", "G₀W₀@r²SCAN quasiparticle energies with their ground state, 3 runs (22 atoms): from 67 s (2×2×2 k-mesh, 2,182 bands, 100 eV screening cutoff) to 3.8 min (1 k-point, 8,921 bands, 260 eV screening cutoff) on 60 vCPUs (AMD EPYC), summing to 6.4 min.", "G₀W₀@r²SCAN quasiparticle energies with their ground state (22 atoms, 1 k-point, 2,182 bands, 100 eV screening cutoff): 91 s on 4 vCPUs (Intel Xeon).", "r²SCAN single point (22 atoms, 3×3×3 k-mesh): 33 s on 4 vCPUs (Intel Xeon).", "r²SCAN single point (22 atoms, 54 k-points): 18 s on 16 vCPUs (Intel Xeon).", "r²SCAN single point with band energies, 2 runs (22 atoms, 3×3×3 k-mesh): 6 s (bands at 6 k-points) and 12 s (bands at 24 k-points) on 16 vCPUs (AMD EPYC).", "r²SCAN single point with band energies (22 atoms, 3×3×3 k-mesh, bands at 2 k-points): 21 s on 4 vCPUs (Intel Xeon).", "r²SCAN+SOC single point with band energies (22 atoms, 3×3×3 k-mesh, with a search for the band edges over many further k-points): 23 s on 16 vCPUs (AMD EPYC).", "r²SCAN+rVV10 single point with band energies (22 atoms, 3×3×3 k-mesh, bands at 2 k-points): 6 s on 16 vCPUs (AMD EPYC).", "Together these used 7.1 vCPU-hours."]}}